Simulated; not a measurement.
{"formula": "ZnO2", "space_group": "Pa-3", "property": "Raman spectrum", "method": {"name": "harmonic modes at Γ, from force constants, Born charges and Raman tensors by perturbation theory in r²SCAN, with Placzek's formula for a powder's areas at 532 nm and 300 K, off resonance", "program": "The DFT code, with our own scripts for the modes, their symmetries and their areas", "known_error": "In our tests on 40 insulators, half of 110 measured Raman lines were met within 1.4%, and nine in ten within 7%; the line of largest area was the one that is measured strongest in 8 of 10 crystals (whose spectra we took from memory), and no efficiency was set against a measured one."}, "notes": ["Strongest means of largest area. Widths aren't calculated, and a narrow line may stand taller.", "Only a few kinds of bond are examined in naming a mode's motion, so it may also stretch others.", "The remaining notes are on the crystal's structure and ground state.", "The gap in r²SCAN is typically 20 to 30% too narrow, by our tests."], "caution": "Some of these results are doubtful; see the notes after them.", "values": {"lines_allowed_by_symmetry": 5, "strongest_line_cm-1": 882, "strongest_line_percent_of_area": 56, "strongest_line_efficiency_1e-9_per_cm_per_sr": 470, "total_efficiency_1e-9_per_cm_per_sr": 840, "lines": [{"frequency_cm-1": 395, "symmetry": "Tg", "area_percent_of_strongest": 3, "kinetic_energy_and_motion": "O 100%; turns O₂ groups"}, {"frequency_cm-1": 411, "symmetry": "Eg", "area_percent_of_strongest": 28, "kinetic_energy_and_motion": "O 100%; turns O₂ groups"}, {"frequency_cm-1": 468, "symmetry": "Tg", "area_percent_of_strongest": 9, "kinetic_energy_and_motion": "O 100%; turns O₂ groups"}, {"frequency_cm-1": 881, "symmetry": "Tg", "area_percent_of_strongest": 37, "kinetic_energy_and_motion": "O 100%; stretches O–O"}, {"frequency_cm-1": 882, "symmetry": "Ag", "area_percent_of_strongest": 100, "kinetic_energy_and_motion": "O 100%; stretches O–O"}], "optical_modes_by_where_symmetry_allows_them": {"Raman": "Ag + Eg + 3Tg", "infrared": "5Tu", "neither Raman nor infrared": "2Au + 2Eu"}, "mean_electronic_permittivity": 3.79}, "structure": {"cell": {"a": 4.873}, "sites": [["Zn", "4a", 0, 0, 0], ["O", "8c", 0.4122, 0.4122, 0.4122]], "relaxed_in": "r²SCAN", "starting_structure": "a calculated one from the Materials Project"}, "ground_state": {"method": "r²SCAN", "program": "dft", "energy_above_hull_meV_per_atom": 213, "magnetic_order": "none"}, "notes_on_the_results": {"notes": ["A spectrum might not resolve the strongest and the line at 880.6 cm⁻¹. As one line, they would have an efficiency of 649 × 10⁻⁹ per cm and steradian, but only vibrations that symmetry makes equal count as one line here.", "In the vibration at 882 cm⁻¹, with the largest move of an atom taken as 0.1 Å, the first-order changes of length include +0.20 Å for O–O (1.48 Å long) and −0.03 Å for Zn–O (2.10 Å long).", "With a least direct gap of only 3.02 eV in r²SCAN, the Raman strengths are rough, and in our test a gap of 1.2 eV gave ZnO the wrong strongest line. They grow fast as a gap narrows, so any error in the gap shows in them, and a laser of 2.33 eV that is near the real gap, or above it, gives other strengths, by resonance.", "A separate calculation of its harmonic spectrum, by frozen waves, found no imaginary mode at its own wavevectors.", "The remaining notes are on the crystal's structure and ground state.", "Learned potentials relaxed some other structures of this formula and put them higher, and DFT didn't calculate them, so one may still be lower."]}, "run_times": {"this_property": ["r²SCAN DFPT Γ-point phonons, permittivity and Born charges with their ground state (12 atoms, 5×5×5 k-mesh, further k-points of its own for the field's response): 15 s on 16 vCPUs (AMD EPYC).", "r²SCAN DFPT Raman tensors and χ⁽²⁾ with their ground state (12 atoms, 4×4×4 k-mesh, 5×5×5 k-mesh for the density and further k-points of its own for the field's response): 17 s on 16 vCPUs (AMD EPYC).", "Together these used 8.5 vCPU-minutes."]}}